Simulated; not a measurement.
{"formula": "Mn3GaN", "space_group": "Pm-3m", "property": "orbital make-up of the electronic states", "method": {"name": "r²SCAN, with Löwdin's projections of the states", "program": "our DFT code", "known_error": "In our tests on 61 crystals, our DFT code and VASP agreed within 0.05 eV on a centre and 1 point on a share nine times in ten, but another choice of orbitals often changes a share by 10 to 60% of itself, and typically moves a centre by 0.1 eV, or by 0.3 for an early metal's d and 0.7 for a metal's p."}, "notes": ["Our DFT code projects the states on free atoms' orbitals, made orthogonal by Löwdin's method, and our own script averages over energy, so counts and shares are approximate.", "A shell's centre is the mean energy of the middle 80% of its filled states, over all its element's atoms, and its marks are the means around their 10% and 90% points. Its count includes its share of the bonds, so a formally empty shell has one too.", "What a shell has below the lowest energy that is counted, as in the 2s bands of N, O and F, is left out, so its count can be short.", "Energies are from the Fermi level, and states are counted down to −12 eV, or −17 for Ga 4s. A shell may have gaps between its marks, so its centre is a mean and needn't be a level. Weight in a distant band can pull a mark far out, and the centre too.", "Densities of states are of both spins, and are converged to about 5%, except beside narrow peaks and in dips. Those at the Fermi level are averaged over about 0.1 eV, so beside a steep edge they take in its tail.", "The rest of the states lies in shells that aren't named, such as most elements' outer s, or in no orbital, as between the atoms. Most metals' empty p shells aren't projected on, so their neighbours' counts and shares take in part of that weight.", "The remaining notes are on the crystal's structure and ground state.", "r²SCAN can give a metal moments that are too large, or that the real one lacks, and can choose the wrong order.", "r²SCAN's large moments on Mn made several metals' volumes over 5% too large in our tests."], "caution": "The crystal's structure or ground state is in some doubt; see the notes after the results.", "values": {"filled_shells": {"Mn 3d": {"electrons_per_atom": 5.5, "centre_eV": -3.15, "lower_mark_eV": -5.8, "upper_mark_eV": -1.0}, "Ga 4s": {"electrons_per_atom": 1.4, "centre_eV": -7.05, "lower_mark_eV": -8.9, "upper_mark_eV": -1.8}, "Ga 4p": {"electrons_per_atom": 2.8, "centre_eV": -3.2, "lower_mark_eV": -6.3, "upper_mark_eV": -0.7}, "N 2p": {"electrons_per_atom": 4.4, "centre_eV": -6.14, "lower_mark_eV": -8.0, "upper_mark_eV": -2.6}}, "states_at_the_fermi_level_per_eV_per_atom": 0.52, "mean_states_per_eV_per_atom_in_ranges_from_the_fermi_level": {"−1.5 to 0 eV": 0.48, "−0.3 to 0 eV": 0.5, "0 to 0.3 eV": 0.55, "0 to 1.5 eV": 0.55}, "shares_at_the_fermi_level_percent": {"Mn 3d": 74, "Ga 4p": 15, "N 2p": 3, "Ga 4s": 2, "the rest": 7}, "states_at_the_fermi_level_per_eV_per_atom_of_its_element": {"Mn 3d": 0.64, "Ga 4s": 0.044, "Ga 4p": 0.38, "N 2p": 0.087}}, "structure": {"cell": {"a": 3.993}, "sites": [["Mn", "3c", 0, 0.5, 0.5], ["Ga", "1a", 0, 0, 0], ["N", "1b", 0.5, 0.5, 0.5]], "relaxed_in": "r²SCAN", "starting_structure": "a measured one from the Crystallography Open Database"}, "ground_state": {"method": "r²SCAN", "program": "our DFT code", "energy_above_hull_meV_per_atom": 0, "magnetic_order": "ferrimagnetic"}, "notes_on_the_results": {"notes": ["Within 1.5 eV of the Fermi level the density of states, per eV and atom and averaged over about 0.1 eV, is highest (0.95) at the upper end of that range. Within 1.5 eV of the Fermi level it is lowest (0.34) at +0.70 eV.", "The remaining notes are on the crystal's structure and ground state.", "Its volume ends 8% larger than in the measured structure from which it began, which is beyond the usual error.", "A non-collinear magnetic order, of which none was calculated, is likely to be lower."]}, "run_times": {"this_property": ["Our DFT code, r²SCAN single point with density of states (5 atoms, 9×9×9 k-mesh, 17×17×17 k-mesh for the density of states, spin-polarised): 9 s on 16 vCPUs (AMD EPYC)."]}}